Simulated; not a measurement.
{"formula": "LaPS4", "space_group": "P2_1/m", "property": "electronic permittivity and Born charges", "method": {"name": "HSE06 perturbation theory, with the ions held, on the structure from r²SCAN+rVV10", "program": "dft", "known_error": "In our tests of HSE06 on 19 crystals without moments, the electronic permittivity was typically 2% from the measured one, and at worst 35% too low."}, "notes": ["The indices and the reflectance, at normal incidence, hold well below the gap and above the vibrations, and the polarisability is by Clausius and Mossotti's relation. A single permittivity is a mean over directions, and the single index and the reflectance follow from the mean electronic permittivity. The principal indices are listed lowest first, and the birefringence is their spread.", "Tensors have x along a and y in the plane of a and b, and a Born tensor is that of the atom at its site's listed position, with a row for each direction of the field. An element's sites are numbered in the structure's order.", "The structure's stability wasn't tested in HSE06.", "The remaining notes are on the crystal's structure and ground state.", "The gap in r²SCAN+rVV10 is typically 20 to 30% too narrow, by our tests."], "caution": "The crystal's structure or ground state is in some doubt; see the notes after the results.", "structure": {"cell": {"a": 6.738, "b": 6.466, "c": 6.928, "beta": 94.48}, "sites": [["La", "2e", 0.2197, 0.25, 0.4258], ["P", "2e", 0.7098, 0.25, 0.2837], ["S", "2e", 0.4617, 0.25, 0.1063], ["S", "2e", 0.6485, 0.25, 0.5735], ["S", "4f", 0.1118, -0.0003, 0.7601]], "relaxed_in": "r²SCAN+rVV10", "starting_structure": "a calculated one from the Open Quantum Materials Database"}, "values": {"electronic_permittivity": 4.73, "refractive_index": 2.17, "principal_refractive_indices": [2.012, 2.218, 2.282], "birefringence": 0.271, "reflectance_below_the_gap": 0.137, "electronic_polarisability_Å3_per_formula_unit": 19.9, "electronic_permittivity_tensor": [[5.18, 0, 0.17], [0, 4.92, 0], [0.17, 0, 4.07]], "born_charges_e": [{"site": "La", "mean": 3.65, "tensor": [[4.65, 0, -0.09], [0, 3.74, 0], [-0.23, 0, 2.55]]}, {"site": "P", "mean": 2.47, "tensor": [[3.26, 0, 0.28], [0, 2.49, 0], [0.57, 0, 1.67]]}, {"site": "S1", "mean": -1.38, "tensor": [[-2.35, 0, 0.04], [0, -0.51, 0], [-0.21, 0, -1.29]]}, {"site": "S2", "mean": -1.65, "tensor": [[-1.98, 0, 0], [0, -1.77, 0], [0.07, 0, -1.21]]}, {"site": "S3", "mean": -1.54, "tensor": [[-1.79, 0.12, -0.11], [0.3, -1.97, 0.21], [-0.1, 0.12, -0.86]]}]}, "ground_state": {"method": "r²SCAN+rVV10", "program": "dft", "energy_above_hull_meV_per_atom": 48, "magnetic_order": "none"}, "notes_on_the_results": {"notes": ["Light that passes straight through the layers has indices of 2.218 and 2.275, which differ by 0.058.", "The remaining notes are on the crystal's structure and ground state.", "The crystal lies 48 meV per atom above another structure of this formula, one from the Materials Project in space group I4_1/acd."]}, "run_times": {"this_property": ["HSE06 single point (12 atoms, 3×3×3 k-mesh): 22 s on 16 vCPUs (Intel Xeon).", "HSE06 DFPT permittivity and Born charges with their ground state (12 atoms, 3×3×3 k-mesh, further k-points of its own for the field's response): 3.0 min on 32 vCPUs (Intel Xeon).", "Together these used 1.7 vCPU-hours."]}}